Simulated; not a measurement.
{"formula": "Mg3CdTe4", "space_group": "P-43m", "property": "doping limits", "method": {"name": "r²SCAN+rVV10 supercells of the charged native defects, at one k-point, corrected for their size, and set against HSE06's band edges, with the energies of some that come near setting a limit from a larger supercell of 96 atoms", "program": "VASP 6.6.1, with our DFT code for the band edges and the permittivity, and pydefect 0.10.1 for the correction", "known_error": "Where two crystals' limits differed by 0.75 eV or more, the one with the lower value had reached the higher measured carrier density in 26 of 26 p-type pairs, mostly against three oxides, and 36 of 47 n-type ones, and in wide gaps the limits can be too hopeful by 0.7 eV or more."}, "notes": ["The limits are from vacancies of Mg, Cd and Te; interstitial Mg, Cd and Te; the antisites Te on Mg, Te on Cd, Mg on Te and Cd on Te. Net charges are in brackets, with any spin. With its electrons paired, each is taken at its usual charges, or, if it has none, at growing charges of both signs, up to one that is too great for it, and beyond 4 only as far as its ions' full charges lead. Unpaired electrons are tried where one of those states has a level for them. A listed state needn't be the defect's stable one anywhere in the gap, and at a high charge may include carriers that the host traps beside it. The supercell has 48 atoms, and its images lie 11.2 Å apart. There, at one mean-value k-point, away from Γ, VASP relaxed 62 defect structures with PBEsol, and then, with r²SCAN+rVV10, each defect's best at each charge that it held. A relaxation stops, often at its first step in the second functional, once it is predicted to gain under 4 meV more in the first or 8 meV in the second, and that gain is counted. One that runs out of steps may have up to 50 meV left. The size correction (after Kumagai and Oba) uses a static permittivity of 7.9.", "A limit is the Fermi level at which the first of these native defects costs nothing, and says nothing of whether a dopant dissolves or is shallow.", "The remaining notes are on the crystal's structure and ground state.", "The gap in r²SCAN+rVV10 is typically 20 to 30% too narrow, by our tests.", "With spin–orbit coupling a gap in r²SCAN+rVV10 is usually too narrow, so it needn't be nearer the real one than the gap without."], "caution": "Some of these results are doubtful; see the notes after them.", "structure": {"cell": {"a": 6.458}, "sites": [["Mg", "3c", 0, 0.5, 0.5], ["Cd", "1a", 0, 0, 0], ["Te", "4e", 0.253, 0.253, 0.253]], "relaxed_in": "r²SCAN+rVV10", "starting_structure": "an ordered model of a disordered alloy, made by putting other elements into a structure from the Materials Project or the Crystallography Open Database and relaxing it with the learned potential PET-OMat"}, "values": {"host_band_gap_eV": 2.75, "p_type_limit_above_valence_band_eV": null, "n_type_limit_below_conduction_band_eV": 0.16, "growth_for_these_limits": "the best for each doping"}, "ground_state": {"method": "r²SCAN+rVV10", "program": "our DFT code", "energy_above_hull_meV_per_atom": 2, "magnetic_order": "none"}, "notes_on_the_results": {"notes": ["Aligned by the mean electrostatic potential, HSE06's valence-band top lies 0.26 eV below r²SCAN+rVV10's, and its conduction-band bottom 0.10 eV above r²SCAN+rVV10's, whose gap is 2.40 eV with the supercell's settings. These values leave out spin–orbit coupling, which narrows the ground state's gap by 0.26 eV. The chemical potentials are bounded by the crystal's competing phases, calculated in our DFT code with r²SCAN+rVV10 at 0 K. Any lower form of its own formula is ignored. These energies put the crystal 2 meV per atom above its competing phases of other formulas, which is within the functional's error, so it is taken as level with them, which narrows the chemical potentials' range or fixes them.", "With r²SCAN+rVV10, VASP also relaxed the defects that come within 0.2 eV of setting the n-type limit in a larger supercell, of 96 atoms whose images lie 15.8 Å apart, and corrected them likewise. That changed their energies by −0.05 eV for the Mg vacancy (2−) and −0.04 eV for the Cd vacancy (2−). The results include those changes, while the structures and the other defects' energies are the first cell's. The first cell alone gave an n-type limit of 0.14 eV. In our tests, doubling the cell once more moved such defects' pinning levels by 0.03 eV on average, either way, and by 0.16 at most.", "p-type limit: not settled, since the whole cell rearranged around one form of Mg on Te (4+), which might pin first. The structures that did settle put it at 0.23 eV or more, counted from the valence-band top into the gap. With the Fermi level at that value, interstitial Mg (2+) costs nothing. This is with chemical potentials, counted from the elements at 0 K, of −1.97 eV for Mg, −0.95 eV for Cd and −0.09 eV for Te, in equilibrium with solid CdTe from the Materials Project, solid MgTe from the Materials Project and solid MgTe₂ from the Materials Project.", "In that growth, with the Fermi level at the valence-band top, the formation energies, in the order in which the donors would pin it, are −0.46 eV for interstitial Mg (2+), −0.30 eV for interstitial Cd (2+), 0.44 eV for Te on Mg (2+), 0.49 eV for Te on Cd (2+), 1.06 eV for Te on Mg (3+, spin 1/2), 0.85 eV for the Te vacancy (2+), 2.56 eV for Cd on Te (4+), 2.67 eV for Mg on Te (4+), 2.31 eV for Cd on Te (3+, spin 1/2), 0.88 eV for Te on Mg (+, spin 1/2), 0.89 eV for Te on Cd (+, spin 1/2), 2.74 eV for Mg on Te (3+, spin 1/2), 2.08 eV for Cd on Te (2+), 1.45 eV for interstitial Cd (+, spin 1/2), 3.17 eV for Mg on Te (2+), 1.92 eV for interstitial Mg (+, spin 1/2), 3.06 eV for the Te vacancy (+, spin 1/2), 3.49 eV for Cd on Te (+, spin 1/2) and 4.69 eV for Mg on Te (+, spin 1/2). Where a defect costs more at a greater charge, by these energies it never takes that charge with the Fermi level in the gap. Interstitial Mg (2+) has 4 Te at 2.77 Å and 5 Mg at 3.37 Å.", "n-type limit: 0.16 eV, counted from the conduction-band bottom into the gap. With the Fermi level there, the Mg vacancy (2−) costs nothing. This is with chemical potentials, counted from the elements at 0 K, of −1.03 eV for Mg, 0.00 eV for Cd and −1.03 eV for Te, in equilibrium with elemental Cd, solid CdTe from the Materials Project and solid MgTe from the Materials Project.", "In that growth, with the Fermi level at the conduction-band bottom, the formation energies, in the order in which the acceptors would pin it, are −0.32 eV for the Mg vacancy (2−), −0.25 eV for the Cd vacancy (2−), 2.26 eV for the Te vacancy (2−), 2.31 eV for interstitial Te (2−), 5.03 eV for Cd on Te (4−), 3.90 eV for Cd on Te (3−, spin 1/2), 1.34 eV for the Mg vacancy (−, spin 1/2), 1.40 eV for the Cd vacancy (−, spin 1/2), 3.01 eV for Cd on Te (2−), 6.38 eV for Mg on Te (4−), 5.28 eV for Mg on Te (3−, spin 1/2), 2.18 eV for the Te vacancy (−, spin 1/2), 4.57 eV for Mg on Te (2−), 2.66 eV for Cd on Te (−, spin 1/2), 3.10 eV for interstitial Te (−, spin 1/2) and 4.23 eV for Mg on Te (−, spin 1/2). Where a defect costs more at a greater charge, by these energies it never takes that charge with the Fermi level in the gap. Around the Mg vacancy (2−), its 4 nearest Te (at first 2.79 Å away) move about 0.2 Å inwards.", "HSE06 often falls short in a gap this wide. DD-RSH-CAM, a hybrid whose exact exchange follows the crystal's screening in r²SCAN, puts the band edges 3.4 eV apart, by our DFT code and without spin–orbit coupling. With its edges in place of HSE06's, the same defects would give an n-type limit of 0.50 eV. In our tests on four oxides and nitrides, published n-type limits lay within about 0.2 eV of DD-RSH-CAM's, and three p-type ones between the two hybrids'.", "Te on Mg (4+), Te on Cd (4+) and Te on Cd (3+) are left out, since each doesn't hold that charge here, and takes electrons from the valence band or from distant atoms. Whether a defect holds a charge was tested only in PBEsol or r²SCAN, so a state that is left out might be held with the Fermi level between r²SCAN's band edge and HSE06's."]}, "run_times": {"this_property": ["Our DFT code, r²SCAN single point, 2 runs (8 atoms): 12 s (32 k-points) and 12 s (128 k-points) on 4 vCPUs (Intel Xeon).", "Our DFT code, r²SCAN single point with band energies, 3 runs (8 atoms): from 7 s (5×5×5 k-mesh, bands at 4 k-points) to 13 s (32 k-points, bands at 19 k-points) on 4 vCPUs (Intel Xeon), summing to 28 s.", "Our DFT code, HSE06 single point (8 atoms, 32 k-points): 16 s on 16 vCPUs (AMD EPYC).", "Our DFT code, r²SCAN DFPT Γ-point phonons, permittivity and Born charges with their ground state (8 atoms, 54 k-points, further k-points of its own for the field's response): 99 s on 4 vCPUs (Intel Xeon 6975P-C).", "pydefect, finite-size charge corrections, 99 runs: 2 to 3 s each on 4 vCPUs, summing to 3.8 min.", "Our DFT code, r²SCAN DFPT permittivity and Born charges with their ground state (8 atoms, 54 k-points, further k-points of its own for the field's response): 31 s on 4 vCPUs (AMD EPYC).", "Our DFT code, RPA@r²SCAN dielectric matrix at one q-point with its ground state (8 atoms, 4 k-points, 1,124 empty bands, 150 eV screening cutoff): 26 s on 16 vCPUs (Intel Xeon).", "Our DFT code, DD-RSH-CAM single point (8 atoms, 32 k-points): 12 s on 16 vCPUs (AMD EPYC).", "Its runs, timed or not, include those on the perfect crystal, and any on an element, but not those behind its hull of competing phases."]}}